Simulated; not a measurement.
{"formula": "Mg2TiIr5B2", "space_group": "P4/mbm", "property": "Seebeck coefficient against doping and temperature", "of": {"carriers": "electrons"}, "method": {"name": "Boltzmann equation at a constant relaxation time, on r²SCAN's bands with spin–orbit coupling", "program": "The DFT code and BoltzTraP2 26.3.1", "known_error": "In our tests on six undoped semimetals at 300 K, it had the wrong sign in four, and missed the measured coefficients by 9 to 177 μV/K. In later tests with the DFT code on ScAs and WSi₂, whose bands overlap by over 1 eV, it had the right signs, and missed their small coefficients by up to 7 μV/K. Our only test on a doped crystal whose bands overlap by over 0.1 eV in r²SCAN was Cu₃SbSe₄, which is really a semiconductor, and there it missed measured coefficients by up to 340 μV/K. Our checks add no k-points between the lines that a note describes, so a value can occasionally be off by several times what they show, above all where many bands cross near an edge, as in a supercell."}, "notes": ["Each mass is that of one parabolic band with as many electrons and the same conductivity or Seebeck coefficient. Those are of the electrons alone, and count the undoped crystal's own among them. The Seebeck mass is null where no such band was found.", "The values without an axis are for grains of all orientations side by side.", "While one sign of carrier conducts, the coefficient depends on how the relaxation time changes with energy, and not on its length. The second set of values has scattering in proportion to the density of states, which in doped crystals missed measurements by more, nearly always falling short, and sometimes had the wrong sign. Among undoped semimetals it had the measured sign in CoSi, NbP, NbAs, TaAs and ScAs, but on r²SCAN's bands not in Fe₂VAl.", "Doping only moves the Fermi level in the static crystal's bands, which is crude at 10²¹ per cm³. Phonon drag and polarons are left out, and whether the crystal can be so doped or so heated isn't calculated."], "caution": "Some of these results are doubtful; see the notes after them.", "structure": {"cell": {"a": 9.458, "c": 2.947}, "sites": [["Mg", "4g", 0.1771, 0.6771, 0], ["Ti", "2a", 0, 0, 0], ["Ir", "2c", 0, 0.5, 0.5], ["Ir", "8j", 0.071, 0.2164, 0.5], ["B", "4g", 0.3763, 0.8763, 0]], "relaxed_in": "r²SCAN", "starting_structure": "a calculated one from the Materials Project"}, "values": {"net_doping_per_cm3": [1e+18, 1e+19, 1e+20, 1e+21], "seebeck_coefficient_microvolt_per_K": {"300 K": [7, 7, 7, 5], "600 K": [12, 12, 11, 10], "900 K": [17, 17, 17, 17]}, "seebeck_coefficient_with_scattering_by_density_of_states_microvolt_per_K": {"300 K": [-4, -4, -5, -7], "600 K": [-11, -11, -11, -13], "900 K": [-15, -15, -15, -16]}, "seebeck_coefficient_by_axis_microvolt_per_K": {"a": {"300 K": [1, 1, 1, 0], "600 K": [3, 3, 2, 2], "900 K": [5, 5, 5, 3]}, "c": {"300 K": [10, 10, 10, 8], "600 K": [18, 18, 18, 17], "900 K": [26, 26, 26, 27]}}, "conductivity_over_relaxation_time_1e18_per_ohm_m_s": {"300 K": [200, 200, 200, 190], "600 K": [200, 200, 200, 190], "900 K": [200, 200, 200, 190]}, "conductivity_over_relaxation_time_by_axis_1e18_per_ohm_m_s": {"a": {"300 K": [120, 120, 120, 120], "600 K": [120, 120, 120, 120], "900 K": [120, 120, 120, 120]}, "c": {"300 K": [360, 360, 350, 330], "600 K": [360, 360, 350, 330], "900 K": [360, 360, 350, 330]}}, "undoped_seebeck_coefficient_microvolt_per_K": {"300 K": 7, "600 K": 12, "900 K": 17}, "undoped_seebeck_coefficient_with_scattering_by_density_of_states_microvolt_per_K": {"300 K": -4, "600 K": -11, "900 K": -15}, "undoped_seebeck_coefficient_by_axis_microvolt_per_K": {"a": {"300 K": 1, "600 K": 3, "900 K": 5}, "c": {"300 K": 10, "600 K": 18, "900 K": 26}}, "undoped_conductivity_over_relaxation_time_1e18_per_ohm_m_s": {"300 K": 200, "600 K": 200, "900 K": 200}, "undoped_conductivity_over_relaxation_time_by_axis_1e18_per_ohm_m_s": {"a": {"300 K": 120, "600 K": 120, "900 K": 120}, "c": {"300 K": 360, "600 K": 360, "900 K": 360}}, "undoped_carriers_of_each_sign_per_cm3": {"300 K": 3.9e+21, "600 K": 3.9e+21, "900 K": 3.9e+21}, "fermi_level_above_the_conduction_band_bottom_eV": {"300 K": [0.79, 0.79, 0.79, 0.85], "600 K": [0.79, 0.79, 0.8, 0.86], "900 K": [0.8, 0.8, 0.8, 0.86]}, "conductivity_mass_in_electron_masses": {"300 K": [2.5, 2.5, 2.5, 2.5], "600 K": [2.5, 2.5, 2.5, 2.5], "900 K": [2.5, 2.5, 2.5, 2.5]}, "seebeck_mass_in_electron_masses": {"300 K": [null, null, null, 0.4], "600 K": [0.33, 0.33, 0.34, 0.45], "900 K": [0.38, 0.38, 0.39, 0.5]}, "overlap_of_these_bands_eV": 1.66}, "ground_state": {"method": "r²SCAN", "program": "dft", "energy_above_hull_meV_per_atom": 8, "magnetic_order": "none"}, "notes_on_the_results": {"notes": ["The undoped crystal's own electrons and holes change the coefficient by 10 μV/K or more up to 10²¹ per cm³ at 300 K, up to 10²¹ at 600 K and up to 10²¹ at 900 K, and the second set's often at heavier doping and lower temperature too. Those values, of which some even have their sign reversed, hang on the overlap, and on giving electrons and holes the same relaxation time. r²SCAN can close a real gap.", "The bands have an overlap of 1.66 eV, against an overlap of 1.68 eV without spin–orbit coupling. A narrow gap or an overlap can change much with the method, and these results with it.", "Within 0.3 eV of their bottom, the conduction bands have minima at a point near k = (0.5, 0.42, 0.15) (2 valleys). Here k is in the reciprocal axes of the conventional cell. Valleys with a barrier of under 15 meV between them count as one. Where two bands cross, the interpolation can make the crossing look like a valley.", "The sums count the calculated bands' states within 1.2 eV of the band edges, with BoltzTraP2's limit on the Fermi function's argument (fd._FD_XMAX) set to 60. For the second set, our script finds the mean squared velocity at each energy in bins of 0.005 meV, on up to eight randomly shifted k-meshes.", "BoltzTraP2 interpolated the bands from 1,274 k-points that symmetry leaves distinct, and misses further points in and around the overlap by about 2 meV. The crystal's lattice planes lie up to 9.5 Å apart, so each k-point near a band edge was put on a line of 12 across the zone, at right angles to those planes. As a check, the sums were repeated with lines of half as many, and on a coarser mesh of the interpolated bands, each time with other random shifts. That changes the given tables of Seebeck coefficients and conductivities by 1% or less, with a coefficient's size taken as at least 86 μV/K and at most 500.", "If the real crystal has a gap, even HSE06 may leave it too narrow or closed, since the structure was relaxed without one, which can move the bonds that set it.", "The undoped values hang on the overlap, and the coefficient above all on the assumption that electrons and holes have the same relaxation time. At 300, 600 and 900 K the two sets disagree even in its sign, so the bands alone don't settle it.", "No doping that was calculated gives the coefficient the carriers' own sign, so they have no power factor."]}, "run_times": {"this_property": ["r²SCAN+SOC single point with band energies, 6 runs (20 atoms, 180 k-points): from 49 s (bands at 27 k-points) to 92 s (bands at 128 k-points) on 16 vCPUs (AMD EPYC), summing to 7.6 min.", "r²SCAN+SOC single point with band energies, 5 runs (20 atoms, 180 k-points): from 1.8 min to 3.6 min (both of those: bands at 128 k-points) on 16 vCPUs (Intel Xeon), summing to 13 min.", "BoltzTraP2, band interpolation and Boltzmann transport, 3 runs (20 atoms, 28 bands): from 47 s (1,045 irreducible k-points) to 86 s (1,274 irreducible k-points) on 4 vCPUs (AMD EPYC), summing to 3.6 min.", "BoltzTraP2, band interpolation and search for valleys (20 atoms, 28 bands, 639 irreducible k-points): 10 s on 4 vCPUs (AMD EPYC).", "Together these used 5.8 vCPU-hours."]}}